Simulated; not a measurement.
{"formula": "Ag2CrO4", "space_group": "Pnma", "property": "relaxed structure and ground state", "method": {"name": "r²SCAN", "program": "VASP 6.6.1", "in_general": "The crystal is relaxed with density functional theory in VASP, a plane-wave PAW code, using r²SCAN, a meta-GGA functional, with spin. DFT starts from a learned potential's guess (PET-MAD or PET-OMat) where that lies near the starting structure, and from the starting structure too where the guess goes far. A few collinear magnetic orders are tried wherever a moment survives, and the relaxation keeps the starting symmetry unless such an order lowers it. All this is at 0 K, for perfectly ordered crystals, without zero-point energy, spin–orbit coupling, a Hubbard U or long-range dispersion forces. VASP gives the energies, forces and stresses, and our own optimiser moves the atoms and the cell, with the stress corrected for the finite cutoff."}, "structure": {"cell": {"a": 10.025, "b": 6.945, "c": 5.507}, "sites": [["Ag", "4a", 0, 0, 0], ["Ag", "4c", 0.1352, 0.25, 0.5084], ["Cr", "4c", 0.3177, 0.25, 0.0222], ["O", "4c", 0.1535, 0.25, 0.0782], ["O", "4c", 0.3497, 0.25, 0.7287], ["O", "8d", 0.115, 0.5566, 0.6481]], "relaxed_in": "r²SCAN", "starting_structure": "a measured one from the Crystallography Open Database", "before_relaxation": {"space_group": "Pnma", "cell": {"a": 10.063, "b": 7.029, "c": 5.54}, "sites": [["Ag", "4a", 0, 0, 0], ["Ag", "4c", 0.134, 0.25, 0.4967], ["Cr", "4c", 0.3161, 0.25, 0.0161], ["O", "4c", 0.1506, 0.25, 0.0677], ["O", "4c", 0.3502, 0.25, 0.7211], ["O", "8d", 0.1155, 0.5647, 0.6417]]}}, "values": {"volume_Å3_per_atom": 13.69, "density_g_per_cm3": 5.75, "formation_energy_eV_per_atom": -1.177, "cohesive_energy_eV_per_atom": 4.1, "band_gap_eV": 1.49, "least_direct_gap_eV": 1.58, "magnetic_order": "none"}, "measured": ["Measured at an unlisted temperature: a = 10.063 Å, b = 7.029 Å and c = 5.540 Å (Hackert and Jacobson, Journal of Solid State Chemistry, 1971; COD 1509782). The relaxed volume is 2.1% smaller. In the measured cell, the relaxed fractional coordinates put every atom within 0.07 Å of its measured place."], "notes_on_the_results": {"notes": ["Relaxed Ag₂CrO₄: space group Pnma, 28 atoms in the primitive cell, 13.69 Å³ per atom, 5.75 g/cm³", "Neighbours: Ag1 has 6 O (2 at 2.29, 2 at 2.36 and 2 at 2.62 Å) [AgO₆ octahedron, uneven bonds]. Ag2 has 6 O (4 at 2.27 to 2.47 and 2 at 2.97 Å) [2 more O at 3.14 to 3.21 Å]. Cr has 4 O (1 at 1.65, 2 at 1.66 and 1 at 1.67 Å) [CrO₄ tetrahedron]. O1 has 1 Cr at 1.67 Å and 3 Ag (2 at 2.36 and 1 at 2.38 Å). O2 has 1 Cr at 1.65 Å and 3 Ag (1 at 2.47 and 2 at 2.62 Å). O3 has 1 Cr at 1.66 Å and 3 Ag (1 at 2.27, 1 at 2.29 and 1 at 2.97 Å). The shortest Ag–Cr distance is 3.19 Å and Ag–Ag 3.47 Å.", "DFT ends in this structure both from the starting structure and from a learned potential's guess.", "Formation energy: −1.177 eV per atom, from fcc Ag (space group Fm-3m), antiferromagnetic bcc Cr (space group Im-3m) and O₂ molecules.", "Magnetism: no moments survive from a start with parallel spins.", "Band gap (r²SCAN): 1.49 eV, indirect, from Γ to a point near k = (0, 0.43, 0.5). The least direct gap is 1.58 eV, at a point near k = (0, 0, 0.29). Here k is in the reciprocal axes of the conventional cell."]}, "run_times": {"this_calculation": ["The learned potential PET-OMat, first guess at the structure, which DFT may not use (28 atoms): 11 s on 4 vCPUs (AMD EPYC).", "VASP, r²SCAN single point, 2 runs (28 atoms, 18 k-points, spin-polarised, light settings): 22 min each on 4 vCPUs (AMD EPYC).", "VASP, r²SCAN single point (28 atoms, 48 k-points): 8.0 min on 16 vCPUs (AMD EPYC).", "The learned potential PET-OMat, finite-difference Hessian to precondition DFT's relaxation, 2 runs (28 atoms): 9 to 10 s each on 4 vCPUs (Intel Xeon).", "VASP, r²SCAN relaxation, 2 runs (28 atoms, 5 steps): 11 min (12 k-points) and 20 min (18 k-points) on 16 vCPUs.", "VASP, r²SCAN single point with band energies (28 atoms, 24 k-points, bands at 97 k-points): 26 min on 16 vCPUs (Intel Xeon).", "Together these used 20 vCPU-hours."]}}